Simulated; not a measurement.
{"formula": "Rb2PtH2", "space_group": "I4/mmm", "property": "relaxed structure and formation energy", "method": {"name": "r²SCAN+rVV10", "program": "our DFT code"}, "notes": ["A learned potential took the relaxation's first steps, and DFT finished it. No distortion of lower symmetry was looked for, except any that an order of spins or orbitals brings, so the crystal may be unstable against one.", "The values with spin–orbit coupling rest on a further run, with no atom moved. All the others leave it out. In our tests on six compounds, our DFT code and VASP differed by 0.01 eV per atom on average in the coupling's effect on the formation energy.", "The hull is built from a list of measured and predicted phases of these elements, in the same method. Most of those were relaxed by a learned potential and then loosely by DFT, which in a few left the potential's cell as it was.", "In our tests the cohesive energies of 22 transition metals missed by 0.4 eV per atom on average, and a compound carries its elements' errors in proportion.", "The formation energy leaves out zero-point energy, which matters with so much hydrogen.", "The formation energy is relative to bcc Rb, fcc Pt and H₂ molecules.", "The gap in r²SCAN+rVV10 is typically 20 to 30% too narrow, by our tests.", "With spin–orbit coupling a gap in r²SCAN+rVV10 is usually too narrow, so it needn't be nearer the real one than the gap without."], "caution": "Some of these results are doubtful; see the notes after them.", "values": {"formation_energy_eV_per_atom": -0.348, "energy_above_hull_meV_per_atom": 10, "cohesive_energy_eV_per_atom": 2.84, "band_gap_eV": 2.18, "gap_is_direct": false, "least_direct_gap_eV": 2.25, "density_g_per_cm3": 4.74, "volume_Å3_per_atom": 25.78, "magnetic_order": "none", "formation_energy_with_spin_orbit_eV_per_atom": -0.321, "band_gap_with_spin_orbit_eV": 1.77, "least_direct_gap_with_spin_orbit_eV": 1.81, "dimensions_of_bonding": 3, "is_polar": false, "nearest_neighbours_Å": {"Pt–H": 1.66, "Rb–H": 2.88}, "neighbours": {"Rb": "4 H at 2.88 Å [RbH₄ square]", "Pt": "2 H at 1.66 Å (180° apart)", "H": "1 Pt at 1.66 Å and 4 Rb at 2.88 Å"}, "shortest_distances_of_other_pairs_Å": {"Rb–Pt": 3.47, "Rb–Rb": 3.93}, "lowest_mixture_of_other_formulas": [{"formula": "Rb2PtH4", "space_group": "P4_2/mnm", "share_of_atoms": 0.7, "formation_energy_eV_per_atom": -0.462, "structure_is_from": "the Materials Project"}, {"formula": "RbPt2", "space_group": "Cmce", "share_of_atoms": 0.15, "formation_energy_eV_per_atom": -0.23, "structure_is_by_analogy": true}, {"formula": "Rb", "share_of_atoms": 0.15}], "energy_above_that_mixture_meV_per_atom": 10}, "structure": {"cell": {"a": 5.728, "c": 7.858}, "sites": [["Rb", "4d", 0, 0.5, 0.25], ["Pt", "2a", 0, 0, 0], ["H", "4e", 0, 0, 0.211]], "relaxed_in": "r²SCAN+rVV10", "before_relaxation": {"source": "a calculated one from the Alexandria database", "space_group": "I4/mmm", "cell": {"a": 5.783, "c": 8.123}, "sites": [["Rb", "4d", 0, 0.5, 0.25], ["Pt", "2a", 0, 0, 0], ["H", "4e", 0, 0, 0.206]]}}, "notes_on_the_results": {"notes": ["Learned potentials relaxed some other structures of this formula and put them higher, and DFT didn't calculate them, so one may still be lower. The nearest is in space group Immm, and is estimated to lie about 5 meV per atom higher.", "The relaxed crystal is itself among the listed phases, one from Alexandria.", "No moments survive from a start with parallel spins.", "The band gap is indirect, from Γ to a point near k = (0.44, 0.44, 0). The least direct gap lies at a point near k = (0.43, 0.43, 0). Here k is in the reciprocal axes of the conventional cell."], "on_the_method": {"known_error": "On compounds with a large volume per atom in our tests, it missed measured formation enthalpies by 0.06 eV per atom and volumes by 1.7% on average. Its competing phases and elements may have used any of our builds. Put on one zero, their energies agreed within 0.13 meV per atom in nine of ten, but about one magnetic run in fifty ended in another state."}}, "run_times": {"relaxation_and_ground_state": ["The learned potential PET-MAD, first guess at the structure, which DFT may not use (5 atoms): 11 s on 4 vCPUs (AMD EPYC).", "Our DFT code, r²SCAN+rVV10 single point, 3 runs (5 atoms): from 9 s (75 k-points) to 11 s (75 k-points, spin-polarised) on 4 vCPUs (Intel Xeon), summing to 30 s.", "Our DFT code, r²SCAN+rVV10 relaxation (5 atoms, 75 k-points, 5 steps): 13 s on 4 vCPUs (Intel Xeon).", "Our DFT code, r²SCAN+rVV10 single point with band energies, 3 runs (5 atoms, 75 k-points): from 6 s (bands at 7 k-points) to 12 s (bands at 57 k-points) on 4 vCPUs (Intel Xeon), summing to 27 s.", "Our DFT code, r²SCAN+rVV10+SOC single point with band energies (5 atoms, 75 k-points, bands at 10 k-points): 15 s on 4 vCPUs (Intel Xeon).", "Our DFT code, r²SCAN+rVV10+SOC single point with band energies (5 atoms, 75 k-points, with a search for the band edges over many further k-points): 11 s on 16 vCPUs (Intel Xeon).", "Together these used 9.3 vCPU-minutes."]}}